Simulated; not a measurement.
{"formula": "PdF4", "space_group": "Cmce", "property": "band gap", "method": {"name": "HSE06, without phonons or spin–orbit coupling, but for the values that name the coupling", "program": "dft", "known_error": "We have no test on such crystals, and in our tests on nine compounds of Pd, Pt or Ir without moments, none an oxide, fluoride or chloride, HSE06 missed the measured gap by 0.3 eV on average, either way."}, "notes": ["The change that spin–orbit coupling makes to the gap is from HSE06 made self-consistent with it."], "caution": "The crystal's structure or ground state is in some doubt; see the notes after the results.", "structure": {"cell": {"a": 5.391, "b": 9.394, "c": 4.593}, "sites": [["Pd", "4a", 0, 0, 0], ["F", "8e", 0.25, 0.0894, 0.25], ["F", "8f", 0, 0.1579, 0.7482]], "relaxed_in": "r²SCAN+rVV10", "starting_structure": "a calculated one from the Alexandria database"}, "values": {"band_gap_eV": 1.0, "gap_type": "direct", "valence_top_at": "Γ", "conduction_bottom_at": "Γ", "least_direct_gap_eV": 1.0, "band_gap_with_spin_orbit_eV": 1.06, "least_direct_gap_with_spin_orbit_eV": 1.06}, "ground_state": {"method": "r²SCAN+rVV10", "program": "dft", "energy_above_hull_meV_per_atom": 77, "band_gap_eV": 0.0, "magnetic_order": "none"}, "notes_on_the_results": {"notes": ["The structure was relaxed as a metal's, since r²SCAN+rVV10 leaves it no gap.", "The remaining notes are on the crystal's structure and ground state.", "The crystal's relaxation began in space group P2_1/c with 10 atoms in the primitive cell, and ended within 0.03 Å of the higher symmetry of space group Cmce.", "The crystal lies 77 meV per atom above another structure of this formula, one from the Materials Project in space group I4_1md.", "In our runs, under 1% of the halogen-rich crystals that began from a measured structure were metals without moments. So the real crystal may distort, split its valences or take moments, and have a gap, though HSE06 seldom opened one in such a metal's own structure."]}, "run_times": {"this_property": ["HSE06 single point with band energies, 2 runs (10 atoms, 126 k-points): 10 s (bands at 5 k-points) and 17 s (bands at 15 k-points) on 16 vCPUs.", "HSE06 single point (10 atoms, 126 k-points): 17 s on 16 vCPUs (Intel Xeon).", "r²SCAN+SOC single point with band energies (10 atoms, 252 k-points, with a search for the band edges over many further k-points): 19 s on 16 vCPUs (Intel Xeon).", "HSE06+SOC single point with band energies (10 atoms, 126 k-points, bands at 2 k-points): 2.2 min on 16 vCPUs (Intel Xeon).", "r²SCAN single point (10 atoms, 96 k-points): 9 s on 4 vCPUs (Intel Xeon).", "r²SCAN single point (10 atoms, 810 k-points): 10 s on 16 vCPUs (Intel Xeon).", "r²SCAN single point with band energies (10 atoms, 360 k-points, bands at 514 k-points): 20 s on 16 vCPUs (Intel Xeon).", "Together these used 61 vCPU-minutes."]}}